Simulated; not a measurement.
{"property": "core-level binding energies and their shifts (XPS)", "surface": "bare Cu(111)", "species": "SiH3 (silyl radical), adsorbed whole. Its Si is bonded to 3 Cu of the surface; 1 of its H is bonded to 1 Cu of the surface.", "structure_from": "r²SCAN+rVV10 in our DFT code relaxed it, after a search with a learned potential. It's the lowest structure found in which the adsorbate stays whole, and its reactions, which may lead lower, weren't searched for. In that functional it lies at -2.43 eV from the clean slab and the free adsorbate.", "series": ["Core levels after adsorption of SiH3 on the close-packed faces of bare metals, changing the metal", "Core levels after adsorption of SiH3 on the metals, nitrides and oxides that meet in selective deposition, changing the surface"], "slab": "The slab was cut from the bulk crystal, with 4 atomic layers. The lowest 2 are held at the bulk's places. Here its cell has 64 Cu, Si and 3 H in all, on 0.88 nm², which makes 1.14 of the added species per nm².", "definition": "A binding energy is the energy that takes one electron out of that atom's core shell, with the other electrons relaxed and the nuclei held, as in the main line of an X-ray photoelectron spectrum (XPS). It counts from the Fermi level. For a shift from a gas, the clean face's work function is added. A shift is this line less the other, so that a positive one is a higher binding energy. Its initial-state part is the change in the depth of the shell's Kohn–Sham level without a hole, and its final-state part is the rest, which is negative where the hole is better screened. Satellites, multiplets and vibrations are left out.", "method": "Plane-wave PAW DFT in VASP 6.6.1, in r²SCAN, RPBE and PBEsol, all on that one structure, with a cutoff of 450 eV, real-space projectors, Gaussian smearing of 0.15 eV, a shifted 4×4 mesh, and the Coulomb kernel cut off across the vacuum. The PAW files are Cu, Si_GW and H. Each energy is the difference of two self-consistent total energies, with and without the hole (ΔSCF). The hole is spherical and has no spin, and the rest of the core is frozen. The runs have no spin. The electron goes to the Fermi level. Our own classical correction, for a charge and its mirror image with the calculated dipole, takes out the repulsion of the hole's periodic images. Charges are Bader's, from critic2, and count the hole's own. They're only a rough guide to a shift, since a hole makes its atom's basin swell, and the border between two atoms of one element moves easily. So a species' gain of Bader electrons overstates what the hole draws from the slab, most of all where its atom is bonded to the surface. A bond here is a distance within about 0.4 Å of the sum of two covalent radii.", "scale": "The calculation gives only differences, so each functional is made to match one measured line of each element, which no shift depends on: Si 2p3/2 at 107.1 eV in SiH4 gas (our estimate from the 107.3 eV that Ozaki et al., 2016 give for Si 2p, which we take for the doublet's centre); Cu 2p3/2 at 932.7 eV from the Fermi level in copper (as given by the X-Ray Data Booklet).", "known_errors": "Our lab check was on faces of metals, clean and with atoms or small molecules. r²SCAN missed 19 measured shifts of the substrate's own top atoms by 0.07 eV on average, or 20% of their mean size (RPBE by 0.06 eV and PBEsol by 0.06 eV), and by 0.1 at most, and had the right sign in 15 of the 15 of 0.2 eV or more. It missed 34 binding energies by 0.20 eV on average, or 0.05% (RPBE by 0.26 eV and PBEsol by 0.27 eV), and by 0.7 at most. In a change of those from one species or surface to another it missed by 0.29 eV, or 23% of the changes' mean size. That met our own marks. It had no case like this one, with such a species on this sort of substrate, so these values' errors may be larger. On the molecules by which we chose the PAW files, r²SCAN's shifts differed on average from those of all-electron PySCF, whose whole core relaxes, by 0.18 eV for Si (7%; 6 molecules; 0.11 eV in the final-state part alone) and 0.09 eV for Cu (16%; 3 molecules; 0.10 eV in the final-state part alone). In tests on Al, Cu or Ru, a line moved by 0.02 eV on average and 0.07 at most with the holes twice as far apart, at the same coverage (6 holes, in PBEsol); by 0.01 eV on average and 0.02 at most with a finer k-mesh (6 holes, in PBEsol); by 0.04 eV on average and 0.14 at most with a cutoff of 600 eV and exact projectors (6 holes, in r²SCAN). At the top of a tall species the holes' distance moved one by 0.11 eV. No thicker slab of a metal was tested. No shift of a surface species from a free molecule was checked against measurements, and such a one also has the error of the face's vacuum level. The lines are for this coverage, and include the field of the species in the other cells. In three PBEsol tests outside metals, a quarter of the coverage moved a line by 0.14 to 0.37 eV, or 14 to 27% of the species' change to the vacuum level. A line also depends on its structure: bonds 0.02 Å shorter moved one molecule's Hf 4f by 0.22 eV.", "substrate": {"about": "Its own lines are of a hole in a supercell of 64 atoms of the bulk crystal, at the slab's calculated lattice. The scales' crystals have lattices of their own, so even a pure metal's line can differ a little from the one that sets its scale.", "binding_energy_eV": {"Cu 2p3/2": {"r²SCAN": 932.8, "RPBE": 932.81, "PBEsol": 932.81}}, "clean_face's_work_function_eV": {"r²SCAN": 4.85, "RPBE": 4.61, "PBEsol": 4.92}, "work_function_with_the_species_in_r²SCAN_eV": 4.74}, "lines": [{"line": "Si 2p3/2", "atom": "Si1", "which_is": "Si in SiH3, bonded to 3 H, and to 3 Cu of the surface", "atoms_like_it_with_itself": 1, "bond_lengths_ang": {"H": [1.49, 1.49, 1.58], "surface Cu": [2.39, 2.42, 2.44]}, "height_over_the_clean_face's_outermost_heavy_atom_ang": 2.0, "binding_energy_eV": {"r²SCAN": 99.58, "RPBE": 99.64, "PBEsol": 99.63}, "shifts": [{"from": "free SiH4's Si bonded to 4 H", "eV": {"r²SCAN": -2.67, "RPBE": -2.85, "PBEsol": -2.54}, "initial-state_part_in_r²SCAN_eV": 0.88, "final-state_part_in_r²SCAN_eV": -3.55}], "in_r²SCAN": {"bader_charge_without_and_with_the_hole_e": [1.79, 0.86], "species'_gain_of_bader_electrons_with_the_hole": 0.93, "correction_for_the_hole's_images_already_included_eV": -0.02}}, {"line": "Cu 2p3/2", "atom": "Cu2", "which_is": "surface Cu bonded to H and 9 Cu, and to Si of the species", "atoms_like_it_with_itself": 1, "bond_lengths_ang": {"H": [1.77], "Cu": "2.51 to 2.60", "species Si": [2.39]}, "height_over_the_clean_face's_outermost_heavy_atom_ang": 0.1, "binding_energy_eV": {"r²SCAN": 932.98, "RPBE": 932.99, "PBEsol": 933.0}, "shifts": [{"from": "the substrate's own line", "eV": {"r²SCAN": 0.18, "RPBE": 0.18, "PBEsol": 0.19}, "initial-state_part_in_r²SCAN_eV": 0.26, "final-state_part_in_r²SCAN_eV": -0.08}], "in_r²SCAN": {"bader_charge_without_and_with_the_hole_e": [0.05, 0.57], "correction_for_the_hole's_images_already_included_eV": 0.0}}, {"line": "Cu 2p3/2", "atom": "Cu3", "which_is": "surface Cu bonded to 9 Cu, and to Si of the species", "atoms_like_it_with_itself": 2, "bond_lengths_ang": {"Cu": "2.49 to 2.58", "species Si": [2.44]}, "height_over_the_clean_face's_outermost_heavy_atom_ang": 0.0, "binding_energy_eV": {"r²SCAN": 932.84, "RPBE": 932.84, "PBEsol": 932.84}, "shifts": [{"from": "the substrate's own line", "eV": {"r²SCAN": 0.03, "RPBE": 0.03, "PBEsol": 0.03}, "initial-state_part_in_r²SCAN_eV": 0.03, "final-state_part_in_r²SCAN_eV": 0.0}], "in_r²SCAN": {"bader_charge_without_and_with_the_hole_e": [-0.04, 0.47], "range_of_the_like_atoms'_initial-state_shifts_from_this_one_eV": [0.0, 0.05], "correction_for_the_hole's_images_already_included_eV": 0.0}}], "agreement_of_the_functionals": {"shifts_whose_sign_they_agree_on": 2, "shifts_whose_sign_they_disagree_on": 0, "other_shifts_within_0.1_eV_of_zero_in_one_or_more": 1, "their_mean_span": "0.11 eV, or 11% of the shifts' mean size"}, "clean_face's_top_atoms'_binding_energies_in_r²SCAN_eV": ["Cu bonded to 9 Cu, 0.0 Å deep: 932.48", "Cu bonded to 12 Cu, 2.0 Å deep: 932.77"], "structure": {"about": "In Å, with z along the outward normal. The atoms with lines are numbered, and the rest of the species and the slab's nearest atoms follow.", "cell_ang": [[10.07, 0.0, 0.0], [-5.035, 8.721, 0.0], [0.0, 0.0, 19.0]], "atoms": ["Si1 0.00 0.00 0.00", "Cu2 1.32 -0.73 -1.86", "Cu3 -0.01 1.48 -1.95", "H 1.38 -0.76 -0.09", "H 0.34 1.19 0.83", "H -0.81 -0.90 0.87", "Cu -1.26 -0.68 -1.95", "Cu -1.23 2.19 -4.01", "Cu -1.24 3.65 -1.99", "Cu -2.52 1.48 -1.96", "Cu 2.55 -2.91 -1.99", "Cu 3.82 -0.71 -1.99", "Cu 1.27 2.19 -3.99", "Cu 0.04 0.01 -4.00", "Cu 1.27 3.66 -1.98", "Cu 2.55 1.49 -1.99", "Cu 0.01 -2.91 -1.99", "Cu 1.28 -2.15 -3.98", "Cu 2.53 0.01 -3.98", "Cu -2.48 0.02 -4.01", "Cu 0.03 4.37 -4.01", "Cu 3.81 -2.17 -4.01"]}, "run_times": ["the ground state of a slab in VASP, in PBEsol and then RPBE and then r²SCAN (68 atoms): 1,886 s on 16 vCPUs (AMD EPYC).", "a core hole of a slab in VASP, in PBEsol and then RPBE and then r²SCAN, 3 runs (68 atoms): 944 to 1,661 s each on 16 vCPUs (AMD EPYC)."]}